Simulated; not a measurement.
{"formula": "V8Cr2Ir", "space_group": "C2/m", "property": "orbital make-up of the electronic states", "method": {"name": "r²SCAN, with Löwdin's projections of the states", "program": "our DFT code", "known_error": "In our tests on 61 crystals, our DFT code and VASP agreed within 0.05 eV on a centre and 1 point on a share nine times in ten, but another choice of orbitals often changes a share by 10 to 60% of itself, and typically moves a centre by 0.1 eV, or by 0.3 for an early metal's d and 0.7 for a metal's p."}, "notes": ["Our DFT code projects the states on free atoms' orbitals, made orthogonal by Löwdin's method, and our own script averages over energy, so counts and shares are approximate.", "A shell's centre is the mean energy of the middle 80% of its filled states, over all its element's atoms, and its marks are the means around their 10% and 90% points. Its count includes its share of the bonds, so a formally empty shell has one too.", "Energies are from the Fermi level, and states are counted down to −12 eV, or −17 for V 3d and Cr 3d. A shell may have gaps between its marks, so its centre is a mean and needn't be a level. Weight in a distant band can pull a mark far out, and the centre too.", "Densities of states are of both spins, and are converged to about 5%, except beside narrow peaks and in dips. Those at the Fermi level are averaged over about 0.1 eV, so beside a steep edge they take in its tail.", "The rest of the states lies in shells that aren't named, such as most elements' outer s, or in no orbital, as between the atoms. Most metals' empty p shells aren't projected on, so their neighbours' counts and shares take in part of that weight.", "These states are calculated without spin–orbit coupling, which would split Ir 5d.", "The remaining notes are on the crystal's structure and ground state.", "r²SCAN puts the magnetic metals Cr, Fe and Co too low in energy beside many of their compounds, so one that has been made can seem unstable, most of all where that element is among its competing phases."], "values": {"filled_shells": {"V 3d": {"electrons_per_atom": 4.0, "centre_eV": -1.59, "lower_mark_eV": -3.7, "upper_mark_eV": -0.4}, "Cr 3d": {"electrons_per_atom": 5.3, "centre_eV": -1.59, "lower_mark_eV": -3.2, "upper_mark_eV": -0.5}, "Ir 5d": {"electrons_per_atom": 7.8, "centre_eV": -4.09, "lower_mark_eV": -4.8, "upper_mark_eV": -2.0}}, "states_at_the_fermi_level_per_eV_per_atom": 0.85, "mean_states_per_eV_per_atom_in_ranges_from_the_fermi_level": {"−1.5 to 0 eV": 1.52, "−0.3 to 0 eV": 1.08, "0 to 0.3 eV": 0.61, "0 to 1.5 eV": 0.81}, "shares_at_the_fermi_level_percent": {"V 3d": 73, "Cr 3d": 11, "Ir 5d": 2, "the rest": 14}, "states_at_the_fermi_level_per_eV_per_atom_of_its_element": {"V 3d": 0.85, "Cr 3d": 0.53, "Ir 5d": 0.15}}, "structure": {"cell": {"a": 12.269, "b": 4.144, "c": 6.463, "beta": 120.59}, "sites": [["V", "4i", 0.096, 0, 0.4604], ["V", "4i", 0.1832, 0, 0.9154], ["V", "4i", 0.3588, 0, 0.8057], ["V", "4i", 0.4511, 0, 0.2754], ["Cr", "4i", 0.2749, 0, 0.3647], ["Ir", "2a", 0, 0, 0]], "relaxed_in": "r²SCAN", "starting_structure": "a guess, made by putting other elements into another crystal's structure, and relaxing or resizing it with learned potentials"}, "ground_state": {"method": "r²SCAN", "program": "our DFT code", "energy_above_hull_meV_per_atom": 20, "magnetic_order": "none"}, "notes_on_the_results": {"notes": ["Within 1.5 eV of the Fermi level the density of states, per eV and atom and averaged over about 0.1 eV, is highest (1.73) at −1.00 eV. It stays above half of that from −2.03 to −0.03 eV, which reaches beyond those 1.5 eV. Within 1.5 eV of the Fermi level it is lowest (0.49) at +0.30 eV."]}, "run_times": {"this_property": ["Our DFT code, r²SCAN single point with density of states (11 atoms, 567 k-points, 3,468-point k-mesh for the density of states): 60 s on 16 vCPUs (AMD EPYC)."]}}